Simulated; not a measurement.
{"formula": "Ti6In2N", "space_group": "P-3m1", "property": "surface energy and work function", "of": {"face": "(1 0 -1 1)", "termination": "2 Ti, with In at 1.16 Å beneath it as cut"}, "method": {"name": "r²SCAN on a slab", "program": "dft", "known_error": "In our r²SCAN tests on four faces of Fe and Ni, work functions were 0.25 to 1.0 eV too low, and Fe's mean surface energy matched measurement; other magnets' are untested."}, "notes": ["The slab was started in the crystal's magnetic order, and no other was tried at the face.", "The surface stress is rough: in our test on one face of a metal, it went from 0.8 to 1.9 N/m with the mesh and the thickness.", "The moments are sizes, for each element's outermost atoms, however deep those lie. Each is within a sphere whose radius is about 0.4 of its atom's shortest bond, so a change in that bond at the face changes the value by that alone.", "The cut breaks 23.7 Ti–In (2.93 to 3.01 Å) and 23.7 Ti–Ti (2.76 to 3.06 Å) bonds per nm², for the two new faces together.", "The slab is bare and stoichiometric. A learned potential (PET-OMat) chose its cut and starting positions, from which r²SCAN relaxed it. A reconstruction may have been missed, and no other thickness was tried."], "caution": "The crystal's structure or ground state is in some doubt; see the notes after the results.", "structure": {"cell": {"a": 5.94, "c": 4.812}, "sites": [["Ti", "6i", 0.1629, 0.8371, 0.2561], ["In", "2d", "1/3", "2/3", 0.7544], ["N", "1a", 0, 0, 0]], "relaxed_in": "r²SCAN", "starting_structure": "a guess, made by putting other elements into another crystal's structure, and relaxing or resizing it with learned potentials", "slab": {"atoms": 54, "thickness_A": 10.4, "surface_cell": {"a": 7.58, "b": 11.59, "gamma": 73.9}}}, "values": {"surface_energy_J_per_m2": 1.98, "work_function_eV": 3.49, "tensile_surface_stress_averaged_over_directions_N_per_m": 0.7, "outer_atoms_move_out_from_slab_middle_A": {"Ti": -0.14}, "moment_within_spheres_of_topmost_atoms_μB": {"Ti": 0.74}, "their_moment_within_spheres_in_the_crystal_μB": {"Ti": 0.39}}, "ground_state": {"method": "r²SCAN", "program": "dft", "energy_above_hull_meV_per_atom": 0, "magnetic_order": "antiferromagnetic"}, "notes_on_the_results": {"notes": ["The remaining notes are on the crystal's structure and ground state.", "DFT often gives a metal weak moments that the real one lacks, so this one's may not be real.", "In its magnetic order, a distortion strains the crystal by up to 2.0% and shifts atoms by up to 0.08 Å, which is averaged out in the structure that is given."]}, "run_times": {"this_property": ["The learned potential PET-OMat, first guess at the structure, which DFT may not use (18 atoms): 11 s on 4 vCPUs (AMD EPYC).", "The learned potential PET-OMat, screening and relaxations of candidate slabs, 3 runs (at most 96 atoms): from 48 s (1 face) to 2.4 min (12 faces) on 16 vCPUs (AMD EPYC), summing to 4.0 min.", "r²SCAN relaxation in a fixed cell, 3 runs (spin-polarised, cell with vacuum): from 2.0 min (54 atoms, 28 k-points, 6 steps) to 4.8 min (54 atoms, 20 k-points, 8 steps) on 16 vCPUs (AMD EPYC), summing to 11 min.", "r²SCAN single point, 6 runs (spin-polarised): from 81 s (18 atoms, 840 k-points) to 5.6 min (54 atoms, 60 k-points, cell with vacuum) on 16 vCPUs (AMD EPYC), summing to 18 min.", "Together these used 9.0 vCPU-hours.", "These runs were for 3 cuts of its faces together."]}}